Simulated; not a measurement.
{"fragment": "OH", "formula": "HO", "face": "RhAl(110)", "about": "Part of a network of reactions for the thermal atomic layer deposition of RhAl on itself. The slab was cut from the crystal at rev-vdW-DF2's lattice (a = 2.990 Å), and is 6.4 Å thick, with its lowest 50% of atoms held and Al and Rh outermost. In rev-vdW-DF2 it had the lowest surface energy of 8 endings of 5 low-index faces that aren't polar, each in its smallest cell, at chemical potentials midway between those of the film's equilibria with its two neighbouring solids. In rev-vdW-DF2's tests of this slab with Cl, CO and an adatom, a finer k-mesh than the energies' moved an energy of adsorption by up to 0.04 eV (2.3%), a wider cell (where the site was the same) by 0.009 eV (0.5%), and more held layers by 0.06 eV (3.7%), where the percentages are of those energies' mean size.", "method": "Plane-wave PAW DFT. rev-vdW-DF2 made the structures and vibrations, from starts that learned potentials proposed, and r²SCAN+rVV10, optB88-vdW and RPBE are single points on those structures. optB88-vdW is close kin to rev-vdW-DF2, so their agreement shows little, and RPBE has no dispersion, so it binds large fragments too weakly. A star marks what is adsorbed. Each fragment is alone in its cell on a clean face, where a film that grows is crowded and rough. Energies are electronic, with no zero-point energy unless they say so. The slab is Al32Rh32, with its lowest 32 atoms held, in a cell of 1.01 nm² by 22.5 Å, with a dipole correction. Its k-mesh is 2×2 shifted for structures and 3×3 for energies, which are extrapolated from a Gaussian smearing of 0.2 eV. Each energy had a search for lower electronic states. rev-vdW-DF2's also tested for a magnet, and the other methods have spin only where it found one. Free molecules and solids were relaxed in rev-vdW-DF2 too, in cells and meshes of their own, and each method has one cutoff for them and the slab. Atoms count as bonded within 1.22 times the sum of their covalent radii plus 0.1 Å, and hollows of different stacking aren't told apart. Wavenumbers are with the slab held still, so by the reduced mass the stretch of a bond to one of its atoms is too low, by up to about half where that atom is much the lighter.", "search": "The learned potential PET-MAD relaxed 32 starts, which were made by docking it at random sites. It then tried 16 changes to the lowest. Another learned potential relaxed 48 more starts. DFT relaxed 5 of the proposed structures.", "known_errors": ["Against 9 binding energies of H, O and small molecules on Ru, Rh and Ir, derived from measurements, the mean absolute error was 0.33 eV (29% of the mean size) in rev-vdW-DF2, 0.49 (43%) in r²SCAN+rVV10, 0.33 (29%) in optB88-vdW and 0.29 (25%) in RPBE. In rev-vdW-DF2, all of them were too strong. RPBE's error is mostly that of NH₃ and two alkanes, which it binds too weakly or not at all. In rev-vdW-DF2, 7 differences between them of over 0.2 eV (0.61 on average) were 25% off, and 100% had the right sign. So rev-vdW-DF2 missed our pass mark (0.2 eV and 25%, with differences under 50% off and 85% right in sign). Trends between faces are barely tested. No measured case had a halogen, a precursor or a large ligand, or was on Mo or a compound.", "A random 75 early fragments were searched again, about three times as hard and from another seed. In rev-vdW-DF2 that found a state over 0.1 eV lower (3% of a mean formation energy) in 6 of them, by at most 0.8 eV. The larger ones among them had had about 50 to 65 starts on PET-MAD, where later ones have 112."], "formation_energy_eV": {"reaction": "H2O(g) → OH* + 0.5 H2(g)", "rev-vdW-DF2": -0.68, "r²SCAN+rVV10": -0.76, "optB88-vdW": -0.76, "RPBE": -0.18, "range": "0.58 eV, 97% of their mean size (0.08 eV without RPBE)", "signs": "agree"}, "in_rev-vdW-DF2": {"bonded": "O to 2 Al and 1 Rh", "bonds_to_the_slab_Å": {"O1–Al(s)": [1.97, 1.97], "O1–Rh(s)": [2.37]}, "own_bonds_Å": {"O1–H2": 0.98}, "bader_charge_e": -0.85, "bader_charges_e": {"O1": -1.42, "H2": 0.57}, "work_function_eV": {"clean": 5.05, "with_it": 4.54}, "d_band_centre_of_the_bonded_atoms_when_clean_eV": -1.61, "largest_move_of_a_slab_atom_Å": 0.16, "wavenumbers_cm-1": "149 224 368 444 744 3580", "poses_and_their_eV_above_it_on_the_structures_mesh": [["O to 2 Al and 1 Rh", 0.0], ["O to 1 Al and 1 Rh", 0.11], ["O to 1 Al and 1 Rh", 0.2], ["O to 1 Al", 0.2]], "structure_Å": "O1 0.00 0.00 1.26; H2 0.16 -0.11 2.22; Al(s) 0.51 1.46 0.03; Al(s) -1.20 -0.97 0.03; Rh(s) 1.52 -1.08 -0.21"}, "run_times": ["a search for a fragment's poses with the learned potential PET-MAD (66 atoms): 44 s on 16 vCPUs (AMD EPYC).", "relaxations with a learned potential, and not DFT (66 atoms): 4 s on one shared H100.", "rev-vdW-DF2 relaxation of a slab, 6 runs (64 to 66 atoms): 21 to 220 s each on 16 vCPUs (AMD EPYC, Intel Xeon).", "rev-vdW-DF2 single point on a slab, with a search for lower electronic states, 3 runs (64 to 66 atoms): 12 to 188 s each on 16 vCPUs (AMD EPYC).", "r²SCAN+rVV10 single point on a slab, with a search for lower electronic states, 2 runs (64 to 66 atoms): 55 to 63 s each on 16 vCPUs (AMD EPYC).", "optB88-vdW single point on a slab, with a search for lower electronic states, 2 runs (64 to 66 atoms): 19 to 81 s each on 16 vCPUs (AMD EPYC, Intel Xeon).", "RPBE single point on a slab, with a search for lower electronic states, 2 runs (64 to 66 atoms): 16 to 31 s each on 16 vCPUs (AMD EPYC).", "rev-vdW-DF2 force constants of an adsorbate by finite differences in the DFT code (66 atoms): 152 s on 16 vCPUs (Intel Xeon)."]}